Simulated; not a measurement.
{"formula": "AuSc6Se3S2", "space_group": "C2/m", "property": "plasma frequency and Fermi velocity", "method": {"name": "r²SCAN", "program": "The DFT code and BoltzTraP2 26.3.1", "known_error": "In our tests on 28 metals, its plasma frequencies missed the measured ones by 13% in the median and were mostly too high, most of all in the magnets Fe and FeSn, at 1.7 and 2.6 times the measured."}, "notes": ["BoltzTraP2 interpolated the bands from 1880 irreducible k-points. The sums over the Fermi surface are at 300 K, without spin–orbit coupling. The plasma frequency is Drude's, unscreened. All electrons are taken to have one mean free path λ, which isn't calculated. Correlations that make electrons heavier are left out."], "structure": {"cell": {"a": 6.618, "b": 11.452, "c": 6.626, "beta": 109.33}, "sites": [["Au", "2a", 0, 0, 0], ["Sc", "4i", 0.261, 0, 0.7644], ["Sc", "8j", 0.2516, 0.33, 0.7629], ["Se", "2d", 0, 0.5, 0.5], ["Se", "4h", 0, 0.1664, 0.5], ["S", "4g", 0, 0.3338, 0]], "relaxed_in": "r²SCAN", "starting_structure": "a calculated one from the Alexandria database"}, "values": {"plasma_frequency_eV": 2.35, "rms_fermi_velocity_1e5_m_per_s": 3.14, "resistivity_times_mean_free_path_1e-16_ohm_m2": 30.3, "lowest_plasma_frequency_eV": 2.1, "highest_plasma_frequency_eV": 2.49, "resistivity_times_mean_free_path_along_best_axis_1e-16_ohm_m2": 28.1, "resistivity_times_mean_free_path_along_worst_axis_1e-16_ohm_m2": 35.4}, "ground_state": {"method": "r²SCAN", "program": "dft", "energy_above_hull_meV_per_atom": 46, "magnetic_order": "none"}, "notes_on_the_results": {"notes": ["The plasma frequency is 2.49 eV at 5° from [10−1], 2.43 at 5° from [101] and 2.10 along b, with a root mean square of 2.35. On their own k-mesh, these sums have 0.42 states per eV and atom at the Fermi level.", "The resistivity times λ is 28.1 × 10⁻¹⁶ Ω m² at 3° from [10−1], 28.5 at 3° from [101] and 35.4 along b, with a harmonic mean of 30.3."]}, "run_times": {"this_property": ["r²SCAN single point with band energies, 7 runs (12 atoms, 192 k-points): from 14 s (bands at 94 k-points) to 1.8 min (bands at 1,880 k-points) on 16 vCPUs (AMD EPYC), summing to 4.0 min.", "BoltzTraP2, band interpolation and Boltzmann transport, 4 runs (12 atoms, 6 bands): from 3 s (94 irreducible k-points) to 17 s (1,880 irreducible k-points) on 4 vCPUs (AMD EPYC), summing to 27 s.", "Together these used 66 vCPU-minutes."]}}